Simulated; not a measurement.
{"formula": "AgTiF6", "space_group": "P-1", "property": "altermagnetism and spin splitting", "method": {"name": "r²SCAN", "program": "dft", "known_error": "Its classing of a given order agreed with a second analysis for all 137 antiferromagnets in our tests, so it is as sure as the calculated order and structure."}, "notes": ["The remaining notes are on the crystal's structure and ground state.", "r²SCAN can choose the wrong magnetic order, or give one to a crystal that really has none."], "caution": "The crystal's structure or ground state is in some doubt; see the notes after the results.", "values": {"is_altermagnet": false, "largest_spin_moment_within_a_sphere_μB": 0.61}, "structure": {"cell": {"a": 5.07, "b": 5.2, "c": 5.787, "alpha": 93.57, "beta": 116.88, "gamma": 119.11}, "sites": [["Ag", "1a", 0, 0, 0], ["Ti", "1g", 0, 0.5, 0.5], ["F", "2i", 0.1262, 0.3985, 0.2629], ["F", "2i", 0.1511, 0.2945, 0.7119], ["F", "2i", 0.4734, 0.8809, 0.7289]], "relaxed_in": "r²SCAN", "starting_structure": "a measured one from the Crystallography Open Database"}, "ground_state": {"method": "r²SCAN", "program": "dft", "energy_above_hull_meV_per_atom": 0, "magnetic_order": "antiferromagnetic"}, "notes_on_the_results": {"notes": ["In the calculated order, spins are opposed in all of the Ag–Ag pairs at 5.07 Å and in half at 5.20 Å. The real crystal's pattern can be another.", "It isn't an altermagnet, since a translation takes one spin's atoms to the other's, which makes the two spins' bands the same at every k-point. None of the orders that were searched is one.", "The remaining notes are on the crystal's structure and ground state.", "Without a U, the gap in r²SCAN of a compound with moments on an open d shell can be several times too narrow."]}}